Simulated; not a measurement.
{"formula": "NdTiO3", "space_group": "Pnma", "property": "effective masses", "method": {"name": "r²SCAN+U without spin–orbit coupling or phonons, as the bare bands' conductivity masses, averaged over each edge's carriers at 300 K", "program": "Our DFT code and BoltzTraP2 26.3.1"}, "notes": ["A carrier's mass is the harmonic mean over directions.", "The distance to the next band is the least at one k-point, among the states within 0.1 eV of the edge.", "A density-of-states mass is that of one band with both spins which would hold as many carriers.", "Real 4f levels, which are left out, can lie within the gap, and then take the place of a band edge.", "The moments are held in their order, which a real crystal may have lost at 300 K. Another order, even of nearly the same energy, can halve or double a heavy mass.", "These masses can depend strongly on the U, and with the same U two codes differed by a quarter in one of our tests. Real carriers in such a crystal may hop as small polarons, which are left out.", "The remaining notes are on the crystal's structure and ground state.", "Nd is calculated as trivalent, with its 4f electrons held in the core, so their moment and levels are left out. Its PAW file is pslibrary's, regenerated with an added f projector that was set by agreement with VASP.", "r²SCAN+U can choose the wrong magnetic order, or give one to a crystal that really has none.", "A U can give moments to a compound with one d electron that really has none, as it does the metal SrVO₃, and VO₂, whose ions really pair."], "caution": "Some of these results are doubtful; see the notes after them.", "values": {"electron_mass_mₑ": 2.4, "electron_masses_by_direction_mₑ": {"along c": 1.6, "along a": 2.5, "along b": 3.9}, "electron_density_of_states_mass_mₑ": 1.7, "effective_density_of_conduction_states_at_300_K_per_cm3": 5.4e+19, "conduction_bottom_at": "Γ", "distance_to_the_next_conduction_band_of_its_spin_eV": 0.19, "distance_to_the_conduction_bottom_of_the_other_spin_eV": 0.5, "hole_mass_mₑ": 7.6, "hole_masses_by_direction_mₑ": {"along b": 5.3, "along c": 8.2, "along a": 12}, "hole_density_of_states_mass_mₑ": 8.2, "effective_density_of_valence_states_at_300_K_per_cm3": 5.9e+20, "valence_top_at": "Γ", "distance_to_the_next_valence_band_of_its_spin_eV": 0.0, "distance_to_the_valence_top_of_the_other_spin_eV": "over 3"}, "structure": {"cell": {"a": 5.772, "b": 7.78, "c": 5.498}, "sites": [["Nd", "4c", 0.0661, 0.25, 0.4818], ["Ti", "4a", 0, 0, 0], ["O", "4c", 0.4742, 0.25, 0.6012], ["O", "8d", 0.1971, 0.5486, 0.7007]], "relaxed_in": "r²SCAN+U (U = 1.4 eV on Ti)", "starting_structure": "a calculated one from the Materials Project"}, "ground_state": {"method": "r²SCAN+U", "program": "our DFT code", "energy_above_hull_meV_per_atom": 0, "magnetic_order_without_4f_moments": "ferromagnetic"}, "notes_on_the_results": {"notes": ["Holes, whose edge lies at Γ: 5.31 mₑ along b, 8.17 along c and 11.6 along a, with a harmonic mean of 7.55. Their density-of-states mass, that of one band with both spins which would hold as many carriers as all their valleys do, is 8.20 mₑ. At the edge's own wavevector, the next band of its spin lies 0.47 eV lower. Among the states within 0.1 eV of the edge, that vertical distance falls to zero. The other spin's edge lies about 3.21 eV lower.", "The gap of these bands, 0.99 eV, is well under HSE06's, 1.91, but HSE06 can overstate the gaps of such compounds, so either may be the nearer.", "The remaining notes are on the crystal's structure and ground state.", "The lowest calculated mixture of competing phases rests on the fitted energy of Ti, with which that metal's compounds are usually off by 0.1 eV for each of its atoms, and seldom by over 0.3. Alloys and other metal-rich compounds of Ti are left out in r²SCAN+U, and one of them might lower the mixture."], "on_the_method": {"known_error": "We have no test on magnets or on bands as narrow as its holes', whose masses depend strongly on the functional and the U, and whose real carriers often hop as small polarons."}}, "run_times": {"this_property": ["Our DFT code, r²SCAN+U single point with band energies, 6 runs (20 atoms, 160 k-points, spin-polarised): from 15 s (bands at 1 k-point) to 79 s (bands at 320 k-points) on 16 vCPUs (AMD EPYC), summing to 4.5 min.", "BoltzTraP2, band interpolation and Boltzmann transport (20 atoms, 7 bands, 539 irreducible k-points): 6 s on 4 vCPUs (AMD EPYC).", "Together these used 73 vCPU-minutes."]}}